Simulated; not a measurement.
{"formula": "Sr2CoScAsO3", "space_group": "P4/nmm", "property": "phonon spectrum", "method": {"name": "harmonic phonons by finite displacements in r²SCAN", "program": "Our DFT code for the forces and phonopy 4.13 for the interpolation, with our own scripts for the force constants and sums", "known_error": "In our tests of r²SCAN, 11 of 136 crystals with a measured structure had an imaginary mode, and in 7 crystals whose lowest mode was at 20i to 73i cm⁻¹, VASP's lay within 9 cm⁻¹ of it."}, "notes": ["The force constants are from frozen waves at 8 distinct wavevectors, on a superlattice that is at least 11 Å across. The softest waves were calculated again with more k-points.", "The electrons are smeared by 0.15 eV, which weakens any anomaly that comes from the Fermi surface.", "The zone's boundary is listed only where a wave doubles the cell.", "The k-points can move a metal's low modes far: in our tests a denser mesh raised one by half in one metal, and made a large imaginary one real in another.", "The spectrum is that of this magnetic state, and weak moments that the real metal lacks could hide an instability.", "The dispersion's lines are in the reciprocal axes of the conventional cell, and run from Γ up to the wave that doubles the primitive cell. A point with * is interpolated, which is least sure for the lowest branches, and can make a real mode imaginary.", "A negative frequency is an imaginary one.", "The remaining notes are on the crystal's structure and ground state.", "Without a U, r²SCAN can turn an insulating oxide or halide with moments into a metal.", "r²SCAN can give a metal moments that are too large, or that the real one lacks, and can choose the wrong order."], "caution": "Some of these results are doubtful; see the notes after them.", "values": {"has_imaginary_modes": true, "most_imaginary_frequency_cm-1": -44, "most_imaginary_at": "M", "highest_frequency_cm-1": 734, "optical_frequencies_at_gamma_cm-1": [59, 59, 62, 62, 80, 83, 83, 87, 87, 122, 126, 126, 137, 137, 167, 167, 176, 182, 202, 203, 207, 222, 222, 226, 234, 234, 239, 239, 252, 264, 264, 265, 265, 324, 324, 325, 325, 401, 447, 555, 555, 555, 555, 619, 653], "frequencies_at_zone_boundary_cm-1": {"M": [-44, -44, 63, 63, 100, 100, 120, 120, 122, 122, 129, 129, 140, 140, 150, 150, 154, 154, 161, 161, 180, 180, 208, 208, 222, 222, 243, 243, 252, 252, 264, 264, 291, 291, 311, 311, 415, 415, 417, 417, 460, 460, 521, 521, 565, 565, 730, 730], "A": [-44, -44, 63, 63, 101, 101, 122, 122, 123, 123, 126, 126, 140, 140, 149, 149, 154, 154, 161, 161, 182, 182, 208, 208, 221, 221, 243, 243, 252, 252, 265, 265, 291, 291, 311, 311, 415, 415, 417, 417, 460, 460, 521, 521, 565, 565, 730, 730], "Z": [33, 33, 36, 36, 48, 55, 70, 70, 77, 77, 95, 95, 123, 123, 138, 138, 140, 166, 167, 167, 182, 199, 203, 213, 222, 222, 225, 234, 235, 239, 239, 252, 264, 264, 265, 265, 324, 324, 325, 325, 402, 447, 555, 555, 555, 555, 619, 653], "R": [79, 79, 82, 82, 95, 95, 101, 101, 112, 112, 123, 123, 125, 125, 146, 146, 159, 159, 176, 176, 195, 195, 203, 203, 220, 220, 255, 255, 255, 255, 258, 258, 315, 315, 328, 328, 332, 332, 337, 337, 466, 466, 541, 541, 574, 574, 682, 682], "X": [82, 82, 82, 82, 95, 95, 97, 97, 110, 110, 125, 125, 125, 125, 148, 148, 159, 159, 176, 176, 195, 195, 203, 203, 220, 220, 255, 255, 255, 255, 258, 258, 315, 315, 328, 328, 332, 332, 337, 337, 466, 466, 541, 541, 574, 574, 682, 682]}, "dispersion_cm-1": {"(ζ, 0, 0)": {"ζ = 0": [0, 0, 0, 59, 59, 62, 62, 80, 83, 83, 87, 87, 123, 126, 126, 137, 137, 167, 167, 177, 182, 202, 203, 207, 222, 222, 227, 234, 234, 239, 239, 252, 264, 264, 265, 265, 324, 324, 325, 325, 401, 447, 555, 555, 555, 555, 619, 653], "ζ = 1/4*": [65, 65, 66, 66, 78, 81, 94, 98, 104, 112, 113, 121, 122, 127, 135, 146, 147, 148, 167, 185, 191, 194, 201, 205, 208, 246, 250, 252, 255, 260, 260, 260, 268, 268, 278, 290, 334, 336, 377, 392, 395, 402, 549, 553, 559, 605, 643, 656], "ζ = 1/2": [82, 82, 82, 82, 95, 95, 97, 97, 110, 110, 125, 125, 125, 125, 148, 148, 159, 159, 176, 176, 195, 195, 203, 203, 220, 220, 255, 255, 255, 255, 258, 258, 315, 315, 328, 328, 332, 332, 337, 337, 466, 466, 541, 541, 574, 574, 682, 682]}, "(ζ, ζ, 0)": {"ζ = 0": [0, 0, 0, 59, 59, 62, 62, 80, 83, 83, 87, 87, 123, 126, 126, 137, 137, 167, 167, 177, 182, 202, 203, 207, 222, 222, 227, 234, 234, 239, 239, 252, 264, 264, 265, 265, 324, 324, 325, 325, 401, 447, 555, 555, 555, 555, 619, 653], "ζ = 1/4": [48, 70, 71, 74, 78, 90, 93, 99, 105, 110, 118, 119, 132, 139, 139, 140, 142, 148, 169, 170, 193, 202, 210, 226, 232, 235, 239, 247, 250, 256, 259, 261, 269, 282, 320, 324, 353, 356, 357, 357, 430, 440, 538, 538, 557, 597, 701, 705], "ζ = 1/2": [-44, -44, 63, 63, 100, 100, 120, 120, 122, 122, 129, 129, 140, 140, 150, 150, 154, 154, 161, 161, 180, 180, 208, 208, 222, 222, 243, 243, 252, 252, 264, 264, 291, 291, 311, 311, 415, 415, 417, 417, 460, 460, 521, 521, 565, 565, 730, 730]}, "(0, 0, ζ)": {"ζ = 0": [0, 0, 0, 59, 59, 62, 62, 80, 83, 83, 87, 87, 123, 126, 126, 137, 137, 167, 167, 177, 182, 202, 203, 207, 222, 222, 227, 234, 234, 239, 239, 252, 264, 264, 265, 265, 324, 324, 325, 325, 401, 447, 555, 555, 555, 555, 619, 653], "ζ = 1/4*": [18, 18, 27, 49, 49, 67, 67, 71, 79, 79, 92, 92, 124, 124, 131, 137, 137, 167, 167, 172, 182, 200, 203, 211, 222, 222, 226, 234, 235, 239, 239, 252, 264, 264, 265, 265, 324, 324, 325, 325, 401, 447, 555, 555, 555, 555, 619, 653], "ζ = 1/2": [33, 33, 36, 36, 48, 55, 70, 70, 77, 77, 95, 95, 123, 123, 138, 138, 140, 166, 167, 167, 182, 199, 203, 213, 222, 222, 225, 234, 235, 239, 239, 252, 264, 264, 265, 265, 324, 324, 325, 325, 402, 447, 555, 555, 555, 555, 619, 653]}}, "density_of_states": {"bin_width_cm-1": 40, "percent_of_modes": [1, 8, 15, 14, 9, 9, 14, 5, 6, 4, 2, 3, 0, 5, 3, 1, 1, 2, 1], "percent_imaginary": 0.3}, "mean_frequency_cm-1": null, "zero_point_energy_meV_per_atom": null, "vibrational_entropy_J_per_K_mol_atoms": null, "isochoric_heat_capacity_J_per_K_mol_atoms": null}, "structure": {"origin_choice": 2, "cell": {"a": 4.047, "c": 15.478}, "sites": [["Sr", "2c", 0.25, 0.25, 0.1821], ["Sr", "2c", 0.25, 0.25, 0.4124], ["Co", "2a", 0.75, 0.25, 0], ["Sc", "2c", 0.25, 0.25, 0.6957], ["As", "2c", 0.25, 0.25, 0.9258], ["O", "2c", 0.25, 0.25, 0.5679], ["O", "4f", 0.75, 0.25, 0.2827]], "relaxed_in": "r²SCAN", "starting_structure": "a calculated one from the Open Quantum Materials Database"}, "ground_state": {"method": "r²SCAN", "program": "our DFT code", "energy_above_hull_meV_per_atom": 0, "magnetic_order": "ferromagnetic", "kind_of_order_is_decided_in_this_method": false}, "notes_on_the_results": {"notes": ["There are imaginary modes at 2 of the 8 wavevectors that were calculated. The lowest calculated mode is 44i cm⁻¹ at M. It has 63% of its kinetic energy on O and 37% on Sr, and moves the atoms mostly perpendicular to c. O moves furthest. So in r²SCAN the crystal would distort at 0 K, but that functional can invent such a mode in a magnetic metal. In our test it gave a stable ferromagnet (hcp Co) a mode of about 250i cm⁻¹ in two codes, where PBEsol has a real one at 266 cm⁻¹.", "The sums over the modes don't count as values, since they need every mode to be real. With every imaginary mode, which is 0.3% of all, taken as a real one of the same size, the sums over the zone give a mean frequency of 253 cm⁻¹, a zero-point energy of 47.1 meV per atom, and at 298 K an entropy of 27.1 and a heat capacity of 21.5 J/(K·mol of atoms). The lowest gap in the spectrum runs from 475 to 521 cm⁻¹.", "The forces are those of its calculated ferromagnetic order at 0 K.", "The remaining notes are on the crystal's structure and ground state.", "The magnetic order is undecided, since the lowest states are too close to rank with confidence."]}, "run_times": {"this_property": ["Our DFT code, r²SCAN single point, 49 runs (spin-polarised): from 30 s (16 atoms, 512 k-points) to 17 min (32 atoms, 512 k-points) on 16 vCPUs, summing to 3.5 h.", "Our DFT code, r²SCAN single point, 30 runs (spin-polarised): from 4.5 min to 12 min (both of those: 32 atoms, 512 k-points) on 32 vCPUs, summing to 3.3 h.", "phonopy, phonon spectrum and thermal properties from given force constants (16 atoms): 2 s on 4 vCPUs (AMD EPYC).", "phonopy, phonon density of states from given force constants (16 atoms): 2 s on 4 vCPUs (AMD EPYC).", "phonopy, phonon dispersion from given force constants (16 atoms): 2 s on 4 vCPUs (AMD EPYC).", "Together these used 161 vCPU-hours."]}}